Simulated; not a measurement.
{"formula": "Nd2Cu2O5", "space_group": "Pbam", "property": "effective masses", "method": {"name": "r²SCAN without spin–orbit coupling or phonons, as the bare bands' conductivity masses, averaged over each edge's carriers at 300 K", "program": "Our DFT code and BoltzTraP2 26.3.1", "known_error": "We have no test on magnets, whose masses depend strongly on the functional."}, "notes": ["A carrier's mass is the harmonic mean over directions.", "The distance to the next band is the least at one k-point, among the states within 0.1 eV of the edge.", "Real 4f levels, which are left out, can lie within the gap, and then take the place of a band edge.", "The moments are held in their order, which a real crystal may have lost at 300 K. Another order, even of nearly the same energy, can halve or double a heavy mass.", "The remaining notes are on the crystal's structure and ground state.", "Nd is calculated as trivalent, with its 4f electrons held in the core, so their moment and levels are left out. Its PAW file is pslibrary's, regenerated with an added f projector that was set by agreement with VASP.", "r²SCAN can choose the wrong magnetic order, or give one to a crystal that really has none."], "caution": "Some of these results are doubtful; see the notes after them.", "values": {"electron_mass_mₑ": 1.5, "electron_masses_by_direction_mₑ": {"along c": 1.1, "along a": 1.3, "along b": 2.9}, "electron_density_of_states_mass_mₑ": 2.4, "effective_density_of_conduction_states_at_300_K_per_cm3": 9.6e+19, "distance_to_the_next_conduction_band_of_its_spin_eV": 0.0, "hole_mass_mₑ": 2.2, "hole_masses_by_direction_mₑ": {"along c": 0.92, "along a": 6.1, "along b": 7.4}, "hole_density_of_states_mass_mₑ": 7.7, "effective_density_of_valence_states_at_300_K_per_cm3": 5.4e+20, "distance_to_the_next_valence_band_of_its_spin_eV": 0.0}, "structure": {"cell": {"a": 5.666, "b": 10.08, "c": 3.769}, "sites": [["Nd", "4g", 0.1505, 0.1491, 0], ["Cu", "4h", 0.1902, 0.4053, 0.5], ["O", "2b", 0, 0, 0.5], ["O", "4g", 0.2231, 0.3998, 0], ["O", "4h", 0.0857, 0.7067, 0.5]], "relaxed_in": "r²SCAN", "starting_structure": "a measured one from the Crystallography Open Database"}, "ground_state": {"method": "r²SCAN", "program": "our DFT code", "energy_above_hull_meV_per_atom": 31, "magnetic_order_without_4f_moments": "antiferromagnetic"}, "notes_on_the_results": {"notes": ["The gap of these bands, 0.92 eV, is well under HSE06's, 3.21, but HSE06 can overstate the gaps of such compounds, so either may be the nearer.", "The magnetic cell is twice as large as the crystal's primitive cell. That folds the bands, so the next band can be the same one, brought from another wavevector.", "The remaining notes are on the crystal's structure and ground state.", "Another structure of this formula, one from Alexandria in space group C2/m, lies 5 meV per atom below the crystal.", "Without a U, the gap in r²SCAN of a compound with moments on an open d shell can be several times too narrow."]}, "run_times": {"this_property": ["Our DFT code, r²SCAN single point with band energies, 9 runs (36 atoms, 96 k-points, spin-polarised): from 32 s (bands at 2 k-points) to 2.5 min (bands at 247 k-points) on 16 vCPUs (AMD EPYC), summing to 15 min.", "BoltzTraP2, band interpolation and Boltzmann transport (36 atoms, 14 bands, 675 irreducible k-points): 18 s on 4 vCPUs (AMD EPYC).", "Together these used 4.0 vCPU-hours."]}}